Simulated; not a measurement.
{"formula": "CdZnS2", "space_group": "P-4m2", "property": "surface energy and band edges", "of": {"face": "(1 1 2)", "termination": "S, with CdZn at 0.10 Å beneath it as cut"}, "method": {"name": "r²SCAN on a slab, with HSE06 for the band edges that are marked so", "program": "dft", "known_error": "In our tests on ten faces, ionisation energies were on average 0.4 eV off in HSE06 and 0.8 in r²SCAN, and up to 1.1 and 1.7 too low (MgO), and seven faces' affinities 0.3 and 0.4 eV off on average, and up to 0.9 and 1.2; the surface energy is untested."}, "notes": ["The cut breaks 4.5 Cd–S (2.53 Å) and 4.5 Zn–S (2.35 Å) bonds per nm², for the two new faces together.", "The slab is bare and stoichiometric. A learned potential (PET-OMat) chose its cut and starting positions, from which r²SCAN relaxed it, with its middle held. A reconstruction may have been missed.", "The remaining notes are on the crystal's structure and ground state.", "The gap in r²SCAN is typically 20 to 30% too narrow, by our tests."], "values": {"surface_energy_J_per_m2": 0.48, "ionisation_energy_eV": 6.24, "electron_affinity_eV": 4.31, "ionisation_energy_hse06_eV": 6.64, "electron_affinity_hse06_eV": 4.1, "gap_at_face_eV": 1.93, "tensile_surface_stress_averaged_over_directions_N_per_m": 0.1, "outer_atoms_move_out_from_slab_middle_A": {"S": 0.11}}, "structure": {"cell": {"a": 3.955, "c": 5.705}, "sites": [["Cd", "1a", 0, 0, 0], ["Zn", "1c", 0.5, 0.5, 0.5], ["S", "2g", 0, 0.5, 0.276]], "relaxed_in": "r²SCAN", "starting_structure": "a calculated one from the Materials Project", "slab": {"atoms": 40, "thickness_A": 20.0, "surface_cell": {"a": 5.59, "b": 7.99, "gamma": 90.0}}}, "ground_state": {"method": "r²SCAN", "program": "dft", "energy_above_hull_meV_per_atom": 20, "magnetic_order": "none"}, "notes_on_the_results": {"notes": ["The remaining notes are on the crystal's structure and ground state.", "Another structure of this formula, one built by analogy in space group I-42d, lies 12 meV per atom below the crystal."]}, "run_times": {"this_property": ["The learned potential PET-OMat, first guess at the structure, which DFT may not use (4 atoms): 9 s on 4 vCPUs (AMD EPYC).", "The learned potential PET-OMat, screening and relaxations of candidate slabs, 3 runs (at most 128 atoms): from 22 s (1 face) to 2.2 min (12 faces) on 16 vCPUs, summing to 3.0 min.", "r²SCAN relaxation in a fixed cell, 3 runs (9 k-points, cell with vacuum, 4 steps): from 28 s (28 atoms) to 50 s (24 atoms) on 4 vCPUs (Intel Xeon), summing to 2.1 min.", "r²SCAN relaxation in a fixed cell, 5 runs (cell with vacuum): from 5 s (16 atoms, 15 k-points, 3 steps) to 41 s (40 atoms, 9 k-points, 4 steps) on 16 vCPUs, summing to 97 s.", "r²SCAN single point, 15 runs: from 8 s (4 atoms, 168 k-points) to 78 s (24 atoms, 24 k-points, cell with vacuum) on 4 vCPUs (Intel Xeon), summing to 10 min.", "r²SCAN single point (40 atoms, 12 k-points, cell with vacuum): 10 s on 16 vCPUs (AMD EPYC).", "r²SCAN single point with band energies, 4 runs (cell with vacuum): from 16 s (24 atoms, 24 k-points, bands at 33 k-points) to 87 s (40 atoms, 12 k-points, bands at 22 k-points) on 16 vCPUs, summing to 2.8 min.", "r²SCAN single point with band energies, 2 runs (4 atoms, bands at 1 k-point): 7 s (108 k-points) and 7 s (72 k-points) on 4 vCPUs (Intel Xeon).", "HSE06 single point (4 atoms, 108 k-points): 9 s on 16 vCPUs (AMD EPYC).", "HSE06 single point, 4 runs (cell with vacuum): from 14 s (16 atoms, 12 k-points) to 2.2 min (28 atoms, 6 k-points) on 16 vCPUs, summing to 4.6 min.", "Together these used 4.1 vCPU-hours.", "These runs were for 4 cuts of its faces together."]}}